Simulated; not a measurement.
{"formula": "HfFe2", "space_group": "P6_3/mmc", "property": "Bader charges", "method": {"name": "r²SCAN, with Bader's analysis of the density", "program": "our DFT code", "known_error": "In our tests on over 100 crystals, our DFT code's and VASP's mean charges of an element differed by 0.01 e in the median, and by about 0.3 e at most, in perchlorates, where our DFT code's match a calculation with all the electrons."}, "notes": ["A Bader charge is not an oxidation state: in a salt it's usually smaller, and in an alloy it also counts how the atoms share the space.", "Our own script averages the atoms' charges, and gives any maximum of the density on a bond between two like atoms of a non-metal or metalloid to those atoms.", "Electrons between the atoms, as in an electride, count as an atom's unless the density has a maximum there.", "The values leave out spin–orbit coupling.", "The remaining notes are on the crystal's structure and ground state.", "r²SCAN puts the magnetic metals Cr, Fe and Co too low in energy beside many of their compounds, so one that has been made can seem unstable, most of all where that element is among its competing phases.", "r²SCAN can give a metal moments that are too large, or that the real one lacks, and can choose the wrong order."], "values": {"mean_charges_e": {"Hf": 1.3, "Fe": -0.65}, "mean_basin_volumes_Å3": {"Hf": 14.4, "Fe": 14.6}}, "structure": {"cell": {"a": 4.983, "c": 8.105}, "sites": [["Hf", "4f", "1/3", "2/3", 0.0614], ["Fe", "2a", 0, 0, 0], ["Fe", "6h", 0.8323, 0.6646, 0.25]], "relaxed_in": "r²SCAN", "starting_structure": "a calculated one from the Materials Project"}, "ground_state": {"method": "r²SCAN", "program": "our DFT code", "energy_above_hull_meV_per_atom": 12, "magnetic_order": "ferrimagnetic"}, "notes_on_the_results": {"notes": ["The remaining notes are on the crystal's structure and ground state.", "The crystal lies 12 meV per atom above another structure of this formula, one from the Materials Project in space group Fd-3m."]}, "run_times": {"this_property": ["Our DFT code, r²SCAN single point with Bader charges (12 atoms, 600 k-points, spin-polarised): 30 s on 16 vCPUs (AMD EPYC)."]}}